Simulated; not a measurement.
{"formula": "LiSc5S8", "space_group": "F-43m", "property": "refractive index and optical absorption", "method": {"name": "r²SCAN by independent particles, moved to HSE06's gap, without excitons, local fields, phonons or spin–orbit coupling", "program": "dft", "known_error": "In our tests on 54 crystals with direct gaps over 1.2 eV, it missed the refractive index measured below the gap by 3% on average, while Abbe numbers were about a quarter too high, and absorption near the edge was often only half the measured."}, "notes": ["The onsets share the error of HSE06's gap. In our tests on 150 semiconductors to which it gave 1 to 4 eV, HSE06 missed the measured gap by 0.3 eV on average, and was up to about 1 eV too narrow in ionic ones.", "The remaining notes are on the crystal's structure and ground state.", "The gap in r²SCAN is typically 20 to 30% too narrow, by our tests."], "structure": {"cell": {"a": 10.677}, "sites": [["Li", "4a", 0, 0, 0], ["Sc", "4c", 0.25, 0.25, 0.25], ["Sc", "16e", 0.6303, 0.6303, 0.6303], ["S", "16e", 0.3829, 0.3829, 0.3829], ["S", "16e", 0.8676, 0.8676, 0.8676]], "relaxed_in": "r²SCAN", "starting_structure": "a calculated one from the Alexandria database"}, "values": {"refractive_index_at_long_wavelengths": 2.42, "electronic_permittivity": 5.84, "refractive_index_at_589_nm": 2.58, "abbe_number": 11, "onset_of_direct_absorption_at_1_per_μm_eV": 3.25, "onset_above_band_gap_eV": 0.48, "onset_of_direct_absorption_at_10_per_μm_eV": 3.53, "direct_absorption_at_589_nm_per_μm": 0, "efficiency_of_an_ideal_solar_cell_0.5_μm_thick_by_direct_absorption_percent": 3.2}, "ground_state": {"method": "r²SCAN", "program": "dft", "energy_above_hull_meV_per_atom": 46, "magnetic_order": "none"}, "notes_on_the_results": {"notes": ["Every transition is moved up by 0.69 eV, which makes the least direct gap 2.77 eV, as in HSE06. That is also its band gap.", "The transition across r²SCAN's least direct gap, at Γ, is weak: its Kane energy 2|p|²/m is 0.05 eV, as a mean over polarisations. Several states lie at each end, and the Kane energy is summed over those at one end. The first transition at that point whose mean Kane energy is 1 eV or more lies 0.74 eV higher.", "Direct absorption that is under 1 per μm, but can still matter in a thick piece, begins at the least direct gap of 2.77 eV.", "Up to 10 eV, the mean ε₂, smoothed by 0.1 eV, has peaks of 9.1 at 4.0 eV, 6.9 at 5.2 eV and 10 at 6.4 eV.", "Sunlight (AM1.5G) offers 3.3 mA/cm² above the band gap of 2.77 eV, of which a film 500 nm thick on a mirror, with no reflection at its front, absorbs 1.4. With only the radiative loss of a perfect absorber with that gap, a film's efficiency would be 3.2%."]}, "run_times": {"this_property": ["HSE06 single point with band energies (14 atoms, 3×3×3 k-mesh, bands at 2 k-points): 19 s on 16 vCPUs (Intel Xeon).", "r²SCAN single point with independent-particle optics (14 atoms, 4×4×4 k-mesh, 136 bands, k·p interpolation between the k-points): 48 s on 4 vCPUs (Intel Xeon).", "r²SCAN single point with independent-particle optics (14 atoms, 4×4×4 k-mesh, 1 k-point for the optics, 49 empty bands): 29 s on 4 vCPUs (Intel Xeon).", "Together these used 10 vCPU-minutes."]}}